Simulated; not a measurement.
{"formula": "InZrTe2", "space_group": "P-3m1", "property": "orbital make-up of the electronic states", "method": {"name": "r²SCAN+rVV10, with Löwdin's projections of the states", "program": "our DFT code", "known_error": "In our tests on 61 crystals, our DFT code and VASP agreed within 0.05 eV on a centre and 1 point on a share nine times in ten, but another choice of orbitals often changes a share by 10 to 60% of itself, and typically moves a centre by 0.1 eV, or by 0.3 for an early metal's d and 0.7 for a metal's p."}, "notes": ["Our DFT code projects the states on free atoms' orbitals, made orthogonal by Löwdin's method, and our own script averages over energy, so counts and shares are approximate.", "A shell's centre is the mean energy of the middle 80% of its filled states, over all its element's atoms, and its marks are the means around their 10% and 90% points. Its count includes its share of the bonds, so a formally empty shell has one too.", "Energies are from the Fermi level, and states are counted down to −17 eV. A shell may have gaps between its marks, so its centre is a mean and needn't be a level. Weight in a distant band can pull a mark far out, and the centre too.", "Densities of states are of both spins, and are converged to about 5%, except beside narrow peaks and in dips. Those at the Fermi level are averaged over about 0.1 eV, so beside a steep edge they take in its tail.", "The rest of the states lies in shells that aren't named, such as most elements' outer s, or in no orbital, as between the atoms. Most metals' empty p shells aren't projected on, so their neighbours' counts and shares take in part of that weight.", "These states are calculated without spin–orbit coupling, which would split In 5p and Te 5p."], "values": {"filled_shells": {"In 5s": {"electrons_per_atom": 1.8, "centre_eV": -4.23, "lower_mark_eV": -6.6, "upper_mark_eV": -1.8}, "In 5p": {"electrons_per_atom": 1.2, "centre_eV": null, "lower_mark_eV": null, "upper_mark_eV": -0.6}, "Zr 4d": {"electrons_per_atom": 3.0, "centre_eV": -2.8, "lower_mark_eV": null, "upper_mark_eV": -0.3}, "Te 5s": {"electrons_per_atom": 1.7, "centre_eV": -11.81, "lower_mark_eV": -12.4, "upper_mark_eV": -9.4}, "Te 5p": {"electrons_per_atom": 4.4, "centre_eV": -3.42, "lower_mark_eV": -5.4, "upper_mark_eV": -1.7}}, "states_at_the_fermi_level_per_eV_per_atom": 0.4, "mean_states_per_eV_per_atom_in_ranges_from_the_fermi_level": {"−1.5 to 0 eV": 0.27, "−0.3 to 0 eV": 0.37, "0 to 0.3 eV": 0.49, "0 to 1.5 eV": 0.67}, "shares_at_the_fermi_level_percent": {"Zr 4d": 63, "In 5p": 18, "Te 5p": 11, "In 5s": 3, "Te 5s": 1, "the rest": 4}, "states_at_the_fermi_level_per_eV_per_atom_of_its_element": {"In 5s": 0.044, "In 5p": 0.29, "Zr 4d": 1.01, "Te 5s": 0.011, "Te 5p": 0.087}}, "structure": {"cell": {"a": 3.968, "c": 8.674}, "sites": [["In", "1a", 0, 0, 0], ["Zr", "1b", 0, 0, 0.5], ["Te", "2d", "1/3", "2/3", 0.2916]], "relaxed_in": "r²SCAN+rVV10", "starting_structure": "a calculated one from the Alexandria database"}, "ground_state": {"method": "r²SCAN+rVV10", "program": "our DFT code", "energy_above_hull_meV_per_atom": 61, "magnetic_order": "none"}, "notes_on_the_results": {"notes": ["Part of In 5p lies far down, among the s bands, which pull its lower mark down to −11.9 eV, and can pull its centre too, which comes out at −4.75 eV, so neither is given as a value.", "Part of Zr 4d lies far down, among the s bands, which pull its lower mark down to −7.5 eV, so that isn't given as a value.", "Within 1.5 eV of the Fermi level the density of states, per eV and atom and averaged over about 0.1 eV, is highest (0.97) at +0.95 eV. Within 1.5 eV of the Fermi level it is lowest (0.20) at −1.10 eV."]}, "run_times": {"this_property": ["Our DFT code, r²SCAN+rVV10 single point with density of states (4 atoms, 400 k-points, 2,888-point k-mesh for the density of states): 10 s on 16 vCPUs (AMD EPYC)."]}}